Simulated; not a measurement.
{"step": "cyclo[CCCCHCHCH]* → CCHCHCHCC*", "covered_by": "Si*, 18 in the cell, or 14.5 a nm²", "face": "tetragonal WSi₂(112)", "about": "Part of a network of reactions for the thermal atomic layer deposition of WSi2 on itself. The slab was cut from the crystal at rev-vdW-DF2's lattice (a = 3.226, c = 7.858 Å), and is 8.4 Å thick, with its lowest 57% of atoms held and Si outermost. In rev-vdW-DF2 it had the lowest surface energy of 19 endings of 9 low-index faces that aren't polar, each in its smallest cell, at chemical potentials midway between those of the film's equilibria with its two neighbouring solids. In rev-vdW-DF2's tests of this slab with Cl, CO and an adatom, a finer k-mesh than the energies' moved an energy of adsorption by up to 0.005 eV (0.3%), a wider cell (where the site was the same) by 0.04 eV (2.4%), and more held layers by 0.09 eV (5.5%), where the percentages are of those energies' mean size. Its outer atoms shift off their symmetric places, in patterns that lie within 0.02 eV a cell of one another. The film is taken to be this form of the crystal, though it may grow in another, or be amorphous.", "method": "Plane-wave PAW DFT in our DFT code. rev-vdW-DF2 made the structures and vibrations, from starts that learned potentials proposed, and r²SCAN+rVV10, optB88-vdW and RPBE are single points on those structures. optB88-vdW is close kin to rev-vdW-DF2, so their agreement shows little. RPBE has no dispersion, so it binds large fragments too weakly, to the slab and to each other. A star marks what is adsorbed. Energies are electronic, with no zero-point energy unless they say so. PET-MAD ran with D3 dispersion. The slab is W24Si60, with its lowest 48 atoms held, in a cell of 1.24 nm² by 27.5 Å, with a dipole correction. Its k-mesh is 2×2 shifted for structures and 3×3 for energies, which are extrapolated from a Gaussian smearing of 0.2 eV. Each energy had a search for lower electronic states. rev-vdW-DF2's also tested for a magnet, and the other methods have spin only where it found one. In a bond or a structure the slab's atoms are marked (s) and the layer's (l), and z is from the slab's highest atom under the layer alone. Atoms count as bonded within 1.22 times the sum of their covalent radii plus 0.1 Å, and hollows of different stacking aren't told apart. Wavenumbers are with the slab held still, so by the reduced mass the stretch of a bond to one of its atoms is too low, by up to about half where that atom is much the lighter. The layer is held still too, so the stretch of a heavy atom's bond to one of its light atoms can be several times too low. The layer serves as the surface. Its atoms stay near their places in the lowest arrangement found in which all touch the slab, and none of the slab's moves by over about 1.8 Å. Each energy is taken against that layer alone. Whatever the equation names is added to the whole layer. Whether such a layer would form, or last at a process's temperature, isn't tested here. Each reactant and product is at its lowest found, in a cell of its own with the whole layer.", "the_layer_alone_in_rev-vdW-DF2": {"copies_by_their_bonds": {"Si to 1 Si": 7, "Si to 2 Si and 1 W": 6, "Si to 2 Si": 2, "Si to 1 Si and 1 W": 1, "Si to 3 Si and 1 W": 1, "Si to 3 Si": 1}, "contacts_of_bonding_length_between_copies": {"Si–Si": 27}, "it_rebuilds_the_face": "It moves atoms of the slab by up to about 1.4 Å."}, "search": "The learned potential PET-MAD began 18 scans and 40 guesses with the bonds half made, and refined the lowest. DFT tried 3 of its lowest paths, and a lower one may exist. Moves between sites are taken to be faster than the step.", "known_errors": ["Against 15 barriers of small molecules on Ru, Rh, Ir and NiAl, derived from measurements (three are those of functionals that match molecular beams, one of them RPBE), the mean absolute error was 0.41 eV (46% of the mean size) in rev-vdW-DF2, 0.50 (55%) in r²SCAN+rVV10, 0.35 (39%) in optB88-vdW and 0.16 (18%) in RPBE. On average rev-vdW-DF2 put the 7 from the gas 0.56 eV (77%) too low, the 5 splittings on the surface 0.29 eV (31%) too low and the 3 recombinations 0.28 eV (22%) too high. In rev-vdW-DF2, 29 differences between them of over 0.2 eV (0.87 on average) were 58% off, and 86% had the right sign. So rev-vdW-DF2 missed our pass mark (0.2 eV and 25%, with differences under 50% off and 85% right in sign). RPBE met it. Trends between faces are barely tested. No measured case had a halogen, a precursor or a large ligand, or was on Mo or a silicide.", "That check is of clean faces. Among spectators only two values were checked, water's binding among O on Ru and CO's barrier to burning among O on Rh (with 0.44 of a layer, against the measured 0.5), and the mean absolute error was 0.18 eV (20% of the mean size) in rev-vdW-DF2, 0.33 (37%) in r²SCAN+rVV10, 0.18 (21%) in optB88-vdW and 0.27 (30%) in RPBE. These are too few for a pass.", "A lower arrangement may exist. A fragment that is no step's reactant has seldom had such a start.", "It found one for 1 of the 2 that had none.", "In 14 random cases with no spin in the narrower cells, VASP's r²SCAN+rVV10 gave the saddles' heights over their two ends within 0.008 eV of this program's on average (1.0% of their mean size), and 0.04 eV at worst."], "outcome": "The top is a saddle that was converged on DFT's forces, with a negative curvature along its mode. DFT relaxations from its two sides gave the structures before and after it. Those could stop at 0.05 eV/Å, so either may be a shelf and no true minimum.", "top_above_the_reactants_eV": {"covered": {"rev-vdW-DF2": 2.28, "r²SCAN+rVV10": 2.45, "optB88-vdW": 2.31, "RPBE": 2.3, "range": "0.17 eV, 7% of their mean size (0.17 eV without RPBE)"}, "clean": {"rev-vdW-DF2": 2.91, "r²SCAN+rVV10": 3.08, "optB88-vdW": 2.94, "RPBE": 3.05}}, "top_above_the_products_eV": {"clean": {"rev-vdW-DF2": 2.08, "r²SCAN+rVV10": 2.25, "optB88-vdW": 2.05, "RPBE": 1.9}}, "reaction_energy_eV": {"clean": {"rev-vdW-DF2": 0.82, "r²SCAN+rVV10": 0.83, "optB88-vdW": 0.9, "RPBE": 1.15}}, "rates": {"about": "By transition-state theory, at kT/h over the highest in free energy of the top and the two sides, with no tunnelling, diffusion or count of equivalent paths. Where two fragments meet, a constant is per site, and is to be multiplied by both coverages. The adsorbate's atoms vibrate harmonically on a rigid slab, with imaginary modes and those under 50 cm⁻¹ raised to that, which understates the entropy of what is loosely bound. They leave out the layer's own vibrations and the entropy of its arrangements.", "°C": [200, 300, 400], "forward": {"rev-vdW-DF2_zero_point_change_to_the_top_eV": -0.1, "rev-vdW-DF2_prefactor_over_the_top_at_300_°C_per_s": "6.0e+12", "log10_rate_constant_per_s": {"rev-vdW-DF2": [-10.5, -6.3, -3.4], "r²SCAN+rVV10": [-12.3, -7.9, -4.7], "optB88-vdW": [-10.8, -6.6, -3.7], "RPBE": [-10.7, -6.5, -3.6], "range": [1.8, 1.6, 1.3], "range_without_RPBE": [1.8, 1.6, 1.3]}}}, "in_rev-vdW-DF2": {"apart": {"cyclo[CCCCHCHCH]*": "C to 1 Si (×3)", "CCHCHCHCC*": "C to 2 Si (×2); C to 1 Si"}, "along_the_path": {"before": {"eV_against_the_top_on_the_structures_mesh": -2.24, "parting_C1–C9_Å": 1.42, "bonded": "C to 1 Si (×3)"}, "top": {"eV_against_the_top_on_the_structures_mesh": 0.0, "parting_C1–C9_Å": 2.02, "bonded": "C to 2 Si (×2); C to 1 Si"}, "after": {"eV_against_the_top_on_the_structures_mesh": -0.54, "parting_C1–C9_Å": 2.76, "bonded": "C to 2 Si (×2); C to 1 Si"}}, "at_the_top": {"bonds_to_the_slab_Å": {"C1–Si(l)": [1.88, 1.9], "C2–Si(l)": [1.93], "C9–Si(l)": [1.89, 1.95]}, "own_bonds_Å": {"C1–C2": 1.42, "C2–C3": 1.39, "C3–H4": 1.09, "C3–C5": 1.41, "C5–H6": 1.09, "C5–C7": 1.39, "C7–H8": 1.1, "C7–C9": 1.42}, "bader_charge_e": -3.0, "bader_charges_e": {"C1": -1.28, "C2": -0.62, "C3": -0.01, "H4": 0.03, "C5": -0.01, "H6": 0.03, "C7": -0.02, "H8": 0.04, "C9": -1.16}, "work_function_eV": {"the_layer_alone": 4.77, "with_it": 4.37}, "wavenumbers_cm-1": "283i 104 150 240 288 305 409 461 553 598 623 653 747 823 887 936 1005 1074 1143 1205 1311 1372 1445 1504 3009 3049 3080"}}, "doubts": ["Some of these results are doubtful; see the notes after them."], "notes_on_the_results": {"doubts": ["cyclo[CCCCHCHCH]* moves an atom of the slab or the layer by 1.16 Å, so it doesn't simply lie on the face as that was cut.", "CCHCHCHCC* moves an atom of the slab or the layer by 1.45 Å, so it doesn't simply lie on the face as that was cut."]}, "run_times": ["a search for a fragment's layers with the learned potential PET-MAD (113 atoms): 3,032 s on 16 vCPUs (AMD EPYC).", "anneals by molecular dynamics, and relaxations with a learned potential, and not DFT (102 atoms): 103 s on one shared H100.", "relaxations with a learned potential, and not DFT (102 atoms): 2 s on one shared H100.", "rev-vdW-DF2 relaxation of a slab in our DFT code, 5 runs (102 atoms): 54 to 157 s each on 16 vCPUs (AMD EPYC, Intel Xeon).", "rev-vdW-DF2 single point on a slab in our DFT code, with a search for lower electronic states, 4 runs (102 to 111 atoms): 28 to 290 s each on 16 vCPUs (AMD EPYC).", "a search for a fragment's poses with the learned potential PET-MAD (111 atoms): 1,157 s on 16 vCPUs (AMD EPYC).", "a search for a step's saddles with the learned potential PET-MAD (111 atoms): 2,768 s on 16 vCPUs (AMD EPYC).", "rev-vdW-DF2 search for a saddle and its ends in our DFT code, with the learned potential PET-MAD choosing the steps (111 atoms): 1,946 s on 16 vCPUs (Intel Xeon).", "r²SCAN+rVV10 single point on a slab in our DFT code, with a search for lower electronic states, 2 runs (102 to 111 atoms): 154 to 301 s each on 16 vCPUs (AMD EPYC, Intel Xeon).", "optB88-vdW single point on a slab in our DFT code, with a search for lower electronic states, 2 runs (102 to 111 atoms): 45 to 57 s each on 16 vCPUs (AMD EPYC).", "RPBE single point on a slab in our DFT code, with a search for lower electronic states, 2 runs (102 to 111 atoms): 51 to 128 s each on 16 vCPUs (AMD EPYC, Intel Xeon).", "rev-vdW-DF2 force constants of an adsorbate by finite differences in our DFT code, 2 runs (111 atoms): 500 to 666 s each on 16 vCPUs (Intel Xeon)."]}